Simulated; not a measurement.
{"formula": "PdPtGa4", "space_group": "P4/mmm", "property": "relaxed structure and formation energy", "method": {"name": "r²SCAN", "program": "dft", "known_error": "On alloys and other crystals with few anions or none in our tests, it missed measured formation enthalpies by 0.05 eV per atom and volumes by 1.5% on average. Its competing phases and elements may have used any of our builds. Put on one zero, their energies agreed within 0.13 meV per atom in nine of ten, but about one magnetic run in fifty ended in another state."}, "notes": ["A learned potential took the relaxation's first steps, and DFT finished it. No distortion of lower symmetry was looked for, except any that an order of spins or orbitals brings, so the crystal may be unstable against one.", "The values with spin–orbit coupling rest on a further run, with no atom moved. All the others leave it out.", "The hull is built from a list of measured and predicted phases of these elements, in the same method. Most of those were relaxed by a learned potential and then loosely by DFT, which in a few left the potential's cell as it was.", "In our tests the cohesive energies of 22 transition metals missed by 0.4 eV per atom on average, and a compound carries its elements' errors in proportion.", "The states at the Fermi level are averaged over about 0.1 eV.", "The formation energy is relative to fcc Pd (ferromagnetic in r²SCAN, unlike the real metal; the moments lower that metal by about 10 meV per Pd atom), fcc Pt and α-Ga.", "Our list of phases has no other structure of this formula, so none was compared."], "values": {"formation_energy_eV_per_atom": -0.531, "energy_above_hull_meV_per_atom": 13, "cohesive_energy_eV_per_atom": 4.05, "band_gap_eV": 0.0, "states_at_fermi_level_per_eV_per_atom": 0.35, "unenhanced_sommerfeld_coefficient_mJ_per_K2_per_mol_of_atoms": 0.83, "density_g_per_cm3": 9.26, "volume_Å3_per_atom": 17.34, "magnetic_order": "none", "formation_energy_with_spin_orbit_eV_per_atom": -0.526, "band_gap_with_spin_orbit_eV": 0.0, "states_at_fermi_level_with_spin_orbit_per_eV_per_atom": 0.35, "dimensions_of_bonding": 3, "is_polar": false, "nearest_neighbours_Å": {"Pd–Ga": 2.56, "Pt–Ga": 2.57}, "neighbours": {"Pd": "8 Ga at 2.56 Å [cube]", "Pt": "8 Ga at 2.57 Å [cube]", "Ga": "2 Pd at 2.56 Å, 2 Pt at 2.57 Å and 6 Ga (1 at 2.94 and 5 at 2.97 Å)"}, "lowest_mixture_of_other_formulas": [{"formula": "PtGa2", "space_group": "Fm-3m", "share_of_atoms": 0.5, "formation_energy_eV_per_atom": -0.63, "structure_is_from": "the Materials Project"}, {"formula": "Pd3Ga7", "space_group": "Im-3m", "share_of_atoms": 0.333, "formation_energy_eV_per_atom": -0.418, "structure_is_from": "the Materials Project"}, {"formula": "Pd2Ga3", "space_group": "P-3m1", "share_of_atoms": 0.167, "formation_energy_eV_per_atom": -0.538, "structure_is_by_analogy": true}], "energy_above_that_mixture_meV_per_atom": 13}, "structure": {"cell": {"a": 4.196, "c": 5.91}, "sites": [["Pd", "1a", 0, 0, 0], ["Pt", "1d", 0.5, 0.5, 0.5], ["Ga", "4i", 0, 0.5, 0.2486]], "relaxed_in": "r²SCAN", "before_relaxation": {"source": "a calculated one from the Alexandria database", "space_group": "P4/mmm", "cell": {"a": 4.203, "c": 6.112}, "sites": [["Pd", "1a", 0, 0, 0], ["Pt", "1d", 0.5, 0.5, 0.5], ["Ga", "4i", 0, 0.5, 0.2496]]}}, "notes_on_the_results": {"notes": ["The relaxed crystal is itself among the listed phases, one from Alexandria.", "No lower state came from starting with parallel spins."]}, "run_times": {"relaxation_and_ground_state": ["The learned potential PET-MAD, first guess at the structure, which DFT may not use (6 atoms): 13 s on 4 vCPUs (Intel Xeon).", "r²SCAN single point, 5 runs (6 atoms): from 8 s (294 k-points, light settings) to 12 s (864 k-points) on 4 vCPUs (AMD EPYC), summing to 46 s.", "r²SCAN relaxation (6 atoms, 392 k-points, 6 steps): 15 s on 4 vCPUs (AMD EPYC).", "r²SCAN relaxation (6 atoms, 864 k-points, 7 steps): 11 s on 16 vCPUs (AMD EPYC).", "r²SCAN single point with band energies (6 atoms, 490 k-points, bands at 207 k-points): 12 s on 4 vCPUs (AMD EPYC).", "r²SCAN single point with density of states (6 atoms, 245 k-points, 1,960-point k-mesh for the density of states): 9 s on 4 vCPUs (AMD EPYC).", "r²SCAN+SOC single point with density of states (6 atoms, 245 k-points, 1,960-point k-mesh for the density of states): 14 s on 16 vCPUs (AMD EPYC).", "Together these used 13 vCPU-minutes."]}}